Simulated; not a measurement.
{"formula": "RbCmTe4", "space_group": "P4/nbm", "property": "refractive index and optical absorption", "method": {"name": "r²SCAN+rVV10 by independent particles, moved to HSE06's gap, without excitons, local fields, phonons or spin–orbit coupling", "program": "dft", "known_error": "We have no test on magnets, and in our tests on 54 other crystals with direct gaps over 1.2 eV, it missed the refractive index measured below the gap by 3% on average."}, "notes": ["Spin–orbit coupling, which is left out, narrows the band gap by an estimated 0.08 eV, and may move the onsets by as much.", "The onsets share the error of HSE06's gap. We have no test on such magnets, and in our tests on four magnetic dioxides of actinides HSE06 missed the measured gap by 0.3 eV on average.", "The remaining notes are on the crystal's structure and ground state.", "Nearly all the compounds of Cm from which the hull is built are copies of like elements' compounds, so a missing competing phase is likelier than usual.", "Without spin–orbit coupling, a narrow gap in r²SCAN+rVV10 of a compound of Sb, Te, Hg or Tl can be too wide as well as too narrow.", "r²SCAN+rVV10 can choose the wrong magnetic order, or give one to a crystal that really has none."], "caution": "Some of these results are doubtful; see the notes after them.", "structure": {"origin_choice": 2, "cell": {"a": 6.894, "c": 9.008}, "sites": [["Rb", "2a", 0.25, 0.25, 0], ["Cm", "2b", 0.25, 0.25, 0.5], ["Te", "8m", 0.1066, 0.8934, 0.2934]], "relaxed_in": "r²SCAN+rVV10", "starting_structure": "a calculated one, made by putting other elements into a structure from the Materials Project or the Crystallography Open Database, with its cell estimated from like compounds, by learned potentials and a fit to DFT's volumes"}, "values": {"refractive_index_at_long_wavelengths": 3.07, "electronic_permittivity": 9.4, "refractive_index_at_589_nm": 3.81, "refractive_index_at_589_nm_by_polarisation": {"across c": 4.33, "along c": 2.53}, "birefringence_at_long_wavelengths": 0.909, "birefringence_at_589_nm": 1.805, "abbe_number": null, "onset_of_direct_absorption_at_1_per_μm_eV": 1.65, "onset_above_band_gap_eV": 0.84, "onset_of_direct_absorption_at_10_per_μm_eV": 1.84, "direct_absorption_at_589_nm_per_μm": 21, "efficiency_of_an_ideal_solar_cell_0.5_μm_thick_by_direct_absorption_percent": 13.3}, "ground_state": {"method": "r²SCAN+rVV10", "program": "dft", "energy_above_hull_meV_per_atom": 0, "magnetic_order": "antiferromagnetic"}, "notes_on_the_results": {"notes": ["Every transition is moved up by 0.26 eV, which makes the least direct gap 0.98 eV, as in HSE06. The band gap in HSE06 is 0.81 eV, and without phonons nothing is absorbed between the two.", "The transition across r²SCAN+rVV10's least direct gap is forbidden or nearly so: its Kane energy 2|p|²/m is under 0.01 eV. The first transition at that point whose mean Kane energy is 1 eV or more lies 1.39 eV higher.", "Direct absorption that is under 1 per μm, but can still matter in a thick piece, begins at the least direct gap of 0.98 eV.", "Some polarisation reaches 1 per μm at 1.58 eV, and at 1.75 eV all of them do, a spread of 0.17 eV. By axis, it is first reached at 1.64 eV across c and 1.75 eV along c.", "Up to 8 eV, the mean ε₂, smoothed by 0.1 eV, has peaks of 13 at 3.0 eV, 9.1 at 3.9 eV and 8.0 at 5.5 eV.", "Light of 589 nm lies above the direct gap, so the index there is the real part of a complex one, which we haven't tested and which can change fast with the wavelength. The mean index doesn't rise from 656 nm to 486, where it is 3.89 and 3.67, so it has no Abbe number.", "Sunlight (AM1.5G) offers 53.6 mA/cm² above the band gap of 0.81 eV, of which a film 500 nm thick on a mirror, with no reflection at its front, absorbs 28.1 by direct transitions. With only the radiative loss of a perfect absorber with that gap, a film's efficiency would be 13.3%.", "In a magnet one shift for all transitions is crude, and those within an ion's own shell, which colour many such crystals, are missing. Local fields, which are strong in a molecule or a molecular ion, would lower the index most along its bonds, and can halve the birefringence. If p, d or f levels of Cm and Te form a band edge, spin–orbit coupling mixes them, which can brighten a weak or forbidden transition, though not one that parity forbids, and can shrink the spread between polarisations. r²SCAN+rVV10 misplaces the f levels of Cm, so the transitions from or to them are unreliable.", "The order of its spins splits polarisations that the given structure makes alike, so the spread of the onsets is unsure, and the birefringence may owe something to that order.", "The remaining notes are on the crystal's structure and ground state.", "The ground state's band edges weren't searched for again with spin–orbit coupling, so its gap with that may be too wide."]}, "run_times": {"this_property": ["HSE06 single point with band energies, 2 runs (24 atoms, 8 k-points, bands at 4 k-points, spin-polarised): 7.6 to 8.6 min each on 32 vCPUs (AMD EPYC).", "PBEsol+U single point, 2 runs (24 atoms, 4 k-points, spin-polarised): 45 to 49 s each on 4 vCPUs (Intel Xeon).", "PBEsol+U search for the lowest filling of the orbitals (24 atoms, 4 k-points, spin-polarised, light settings): 15 s on 4 vCPUs (AMD EPYC).", "r²SCAN+rVV10 single point with independent-particle optics, 2 runs (24 atoms, 48 k-points, spin-polarised): 77 s (1 k-point for the optics, 89 empty bands) and 2.1 h (193 empty bands, k·p interpolation between the k-points) on 16 vCPUs (AMD EPYC).", "Together these used 43 vCPU-hours."]}}